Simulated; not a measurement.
{"formula": "K2MgS2", "space_group": "Ibam", "property": "Bader charges", "method": {"name": "r²SCAN+rVV10, with Bader's analysis of the density", "program": "our DFT code", "known_error": "In our tests on over 100 crystals, our DFT code's and VASP's mean charges of an element differed by 0.01 e in the median, and by about 0.3 e at most, in perchlorates, where our DFT code's match a calculation with all the electrons."}, "notes": ["A Bader charge is not an oxidation state: in a salt it's usually smaller, and in an alloy it also counts how the atoms share the space.", "Our own script averages the atoms' charges, and gives any maximum of the density on a bond between two like atoms of a non-metal or metalloid to those atoms.", "The remaining notes are on the crystal's structure and ground state.", "The gap in r²SCAN+rVV10 is typically 20 to 30% too narrow, by our tests."], "values": {"mean_charges_e": {"K": 0.81, "Mg": 1.65, "S": -1.63}, "mean_basin_volumes_Å3": {"K": 22.6, "Mg": 6.0, "S": 42.2}}, "structure": {"cell": {"a": 6.902, "b": 12.542, "c": 6.259}, "sites": [["K", "8j", 0.1518, 0.3519, 0], ["Mg", "4a", 0, 0, 0.25], ["S", "8j", 0.1974, 0.1037, 0]], "relaxed_in": "r²SCAN+rVV10", "starting_structure": "a calculated one, made by putting other elements into a structure from the Materials Project or the Crystallography Open Database and relaxing it with the learned potential PET-OMat"}, "ground_state": {"method": "r²SCAN+rVV10", "program": "our DFT code", "energy_above_hull_meV_per_atom": 0, "magnetic_order": "none"}, "run_times": {"this_property": ["Our DFT code, r²SCAN+rVV10 single point with Bader charges (10 atoms, 147 k-points): 31 s on 4 vCPUs (Intel Xeon)."]}}